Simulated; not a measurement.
{"fragment": "H", "formula": "H", "covered_by": "acac*, 3 in the cell, or 1.8 a nm²", "abbreviations": {"acac": "acetylacetonate, C5H7O2"}, "face": "Mo(321)", "about": "Part of a network of reactions for the thermal atomic layer deposition of Mo on itself. The slab was cut from the crystal at rev-vdW-DF2's lattice (a = 3.149 Å), and is 8.2 Å thick, with its lowest 45% of atoms held. It has narrow (110) terraces, between close-packed steps. In rev-vdW-DF2's tests of this slab with Cl, CO and an adatom, a finer k-mesh than the energies' moved an energy of adsorption by up to 0.02 eV (0.9%), a wider cell (where the site was the same) by 0.010 eV (0.5%), and more held layers by 0.007 eV (0.4%), where the percentages are of those energies' mean size.", "method": "Plane-wave PAW DFT in our DFT code. rev-vdW-DF2 made the structures and vibrations, from starts that learned potentials proposed, and r²SCAN+rVV10, optB88-vdW and RPBE are single points on those structures. optB88-vdW is close kin to rev-vdW-DF2, so their agreement shows little. RPBE has no dispersion, so it binds large fragments too weakly, to the slab and to each other. A star marks what is adsorbed. Energies are electronic, with no zero-point energy unless they say so. PET-MAD ran with D3 dispersion. The slab is Mo99, with its lowest 45 atoms held, in a cell of 1.67 nm² by 27.5 Å, with a dipole correction. Its k-mesh is 2×2 shifted for structures and 2×2 shifted for energies, which are extrapolated from a Gaussian smearing of 0.2 eV. Each energy had a search for lower electronic states. rev-vdW-DF2's also tested for a magnet, and the other methods have spin only where it found one. In a bond or a structure the slab's atoms are marked (s) and the layer's (l), and z is from the slab's highest atom under the layer alone. Atoms count as bonded within 1.22 times the sum of their covalent radii plus 0.1 Å, and hollows of different stacking aren't told apart. Wavenumbers are with the slab held still, so by the reduced mass the stretch of a bond to one of its atoms is too low, by up to about half where that atom is much the lighter. The layer is held still too, so the stretch of a heavy atom's bond to one of its light atoms can be several times too low. The layer's copies are spectators, and whatever the equation names is added to them. Every structure has that same count, which stay whole on the slab but are arranged anew, and its energy is taken against the layer alone, as its own search arranged it, which needn't be the lowest way. What is added can squeeze the spectators into the rest of a small cell, which can cost more than on a wide face at this coverage. Only a metal atom that is added, bare or in a complex, may bond to spectators, and not if one of its ligands is their like. Any other bond to one counts as another species, and so as another step. Whether such a layer would form, or last at a process's temperature, isn't tested here.", "the_layer_alone_in_rev-vdW-DF2": {"copies_by_their_bonds": {"C to 1 Mo; C to 2 Mo (×2); O to 2 Mo (×2)": 2, "O to 2 Mo (×2)": 1}}, "known_errors": ["Against 9 binding energies of H, O and small molecules on Ru, Rh and Ir, derived from measurements, the mean absolute error was 0.33 eV (29% of the mean size) in rev-vdW-DF2, 0.49 (43%) in r²SCAN+rVV10, 0.33 (29%) in optB88-vdW and 0.29 (25%) in RPBE. In rev-vdW-DF2, all of them were too strong. RPBE's error is mostly that of NH₃ and two alkanes, which it binds too weakly or not at all. In rev-vdW-DF2, 7 differences between them of over 0.2 eV (0.61 on average) were 25% off, and 100% had the right sign. So rev-vdW-DF2 missed our pass mark (0.2 eV and 25%, with differences under 50% off and 85% right in sign). Trends between faces are barely tested. No measured case had a halogen, a precursor or a large ligand, or was on Mo or a compound.", "That check is of clean faces. Among spectators only two values were checked, water's binding among O on Ru and CO's barrier to burning among O on Rh (with 0.44 of a layer, against the measured 0.5), and the mean absolute error was 0.18 eV (20% of the mean size) in rev-vdW-DF2, 0.33 (37%) in r²SCAN+rVV10, 0.18 (21%) in optB88-vdW and 0.27 (30%) in RPBE. These are too few for a pass.", "A lower arrangement may exist. A fragment that is no step's reactant has seldom had such a start.", "Of 161 random states and tops on covered faces, a search twice as long from another seed found one lower by over 0.1 eV for 29 (18%), by 1.12 eV at most, and only a higher one for 25. It found one for 1 of the 2 that had none.", "In 14 random cases with no spin in the narrower cells, VASP's r²SCAN+rVV10 gave the saddles' heights over their two ends within 0.008 eV of this program's on average (1.0% of their mean size), and 0.04 eV at worst."], "search": "The learned potential PET-MAD relaxed 65 starts, and then 32 changes to the lowest. Some were set aside, as a spectator broke up (3 starts); it bonded to a spectator (1 start). Another learned potential relaxed the lowest again. DFT relaxed 4 of the proposed structures.", "reaction": "0.5 H2(g) → H*", "its_energy_eV": {"covered": {"rev-vdW-DF2": -0.94, "r²SCAN+rVV10": -1.11, "optB88-vdW": -0.74, "RPBE": -0.34, "range": "0.77 eV, 98% of their mean size (0.37 eV without RPBE)", "signs": "agree"}, "clean": {"rev-vdW-DF2": -0.77, "r²SCAN+rVV10": -0.9, "optB88-vdW": -0.75, "RPBE": -0.69}}, "rise_from_the_clean_face_eV": {"rev-vdW-DF2": -0.17, "r²SCAN+rVV10": -0.21, "optB88-vdW": 0.01, "RPBE": 0.34, "range": "0.55 eV, 301% of their mean size (0.22 eV without RPBE)", "signs": "differ, but only by RPBE's"}, "in_rev-vdW-DF2": {"bonded": "H to 2 Mo", "bonded_on_the_clean_face": "H to 2 Mo", "bonds_to_the_slab_Å": {"H1–Mo(s)": [1.88, 1.91]}, "bader_charge_e": -0.44, "work_function_eV": {"the_layer_alone": 3.55, "with_it": 4.05}, "wavenumbers_cm-1": "388 1204 1309", "to_the_nearest_spectators_Å": ["H1–H(l) 2.34", "H1–O(l) 2.91", "H1–H(l) 3.17"], "structure_Å": "H1 0.00 0.00 1.27; Mo(s) 1.29 0.47 -0.01; Mo(s) -1.02 -0.92 -0.05; H(l) 1.51 -1.01 2.75; O(l) -2.02 -2.08 1.44; H(l) -1.64 2.70 1.58"}, "notes": ["Some of the clean face's values are from a cell of another width."], "run_times": ["a search for a fragment's layers with the learned potential PET-MAD (225 atoms): 10,186 s on 16 vCPUs (AMD EPYC).", "anneals by molecular dynamics, and relaxations with a learned potential, and not DFT (141 atoms): 88 s on one shared H100.", "relaxations with a learned potential, and not DFT, 2 runs (141 to 142 atoms): 2 to 3 s each on one shared H100.", "rev-vdW-DF2 relaxation of a slab in our DFT code, 8 runs (141 to 142 atoms): 230 to 984 s each on 16 vCPUs (AMD EPYC).", "rev-vdW-DF2 single point on a slab in our DFT code, with a search for lower electronic states, 5 runs (141 to 142 atoms): 96 to 1,124 s each on 16 vCPUs (AMD EPYC, Intel Xeon).", "a search for a fragment's poses with the learned potential PET-MAD (100 atoms): 100 s on 16 vCPUs (Intel Xeon).", "a search for a fragment's poses among spectators with the learned potential PET-MAD (142 atoms): 711 s on 16 vCPUs (Intel Xeon).", "r²SCAN+rVV10 single point on a slab in our DFT code, with a search for lower electronic states, 2 runs (141 to 142 atoms): 318 to 347 s each on 16 vCPUs (AMD EPYC).", "optB88-vdW single point on a slab in our DFT code, with a search for lower electronic states, 2 runs (141 to 142 atoms): 120 to 267 s each on 16 vCPUs (AMD EPYC).", "RPBE single point on a slab in our DFT code, with a search for lower electronic states, 2 runs (141 to 142 atoms): 74 s each on 16 vCPUs (AMD EPYC, Intel Xeon).", "rev-vdW-DF2 force constants of an adsorbate by finite differences in our DFT code (142 atoms): 251 s on 16 vCPUs (AMD EPYC)."]}